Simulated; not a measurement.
{"fragment": "CH3", "formula": "CH3", "covered_by": "Ru*, 24 in the cell, or 22.3 a nm²", "face": "RuAl(100)", "about": "Part of a network of reactions for the thermal atomic layer deposition of RuAl on itself. The slab was cut from the crystal at rev-vdW-DF2's lattice (a = 2.993 Å), and is 8.8 Å thick, with its lowest 57% of atoms held and Al outermost. In rev-vdW-DF2 it had the lowest surface energy of 8 endings of 5 low-index faces that aren't polar, each in its smallest cell, at chemical potentials midway between those of the film's equilibria with its two neighbouring solids. In rev-vdW-DF2's tests of this slab with Cl, CO and an adatom, a finer k-mesh than the energies' moved an energy of adsorption by up to 0.02 eV (0.9%), a wider cell (where the site was the same) by 0.02 eV (0.9%), and more held layers by 0.02 eV (1.2%), where the percentages are of those energies' mean size.", "method": "Plane-wave PAW DFT in our DFT code. rev-vdW-DF2 made the structures and vibrations, from starts that learned potentials proposed, and r²SCAN+rVV10, optB88-vdW and RPBE are single points on those structures. optB88-vdW is close kin to rev-vdW-DF2, so their agreement shows little. RPBE has no dispersion, so it binds large fragments too weakly, to the slab and to each other. A star marks what is adsorbed. Energies are electronic, with no zero-point energy unless they say so. PET-MAD ran with D3 dispersion. The slab is Al48Ru36, with its lowest 48 atoms held, in a cell of 1.07 nm² by 27.5 Å, with a dipole correction. Its k-mesh is 2×2 shifted for structures and 3×3 for energies, which are extrapolated from a Gaussian smearing of 0.2 eV. Each energy had a search for lower electronic states. rev-vdW-DF2's also tested for a magnet, and the other methods have spin only where it found one. In a bond or a structure the slab's atoms are marked (s) and the layer's (l), and z is from the slab's highest atom under the layer alone. Atoms count as bonded within 1.22 times the sum of their covalent radii plus 0.1 Å, and hollows of different stacking aren't told apart. Wavenumbers are with the slab held still, so by the reduced mass the stretch of a bond to one of its atoms is too low, by up to about half where that atom is much the lighter. The layer is held still too, so the stretch of a heavy atom's bond to one of its light atoms can be several times too low. The layer serves as the surface. Its atoms stay near their places in the lowest arrangement found in which all touch the slab, and none of the slab's moves by over about 1.8 Å. Each energy is taken against that layer alone. Whatever the equation names is added to the whole layer. Whether such a layer would form, or last at a process's temperature, isn't tested here.", "the_layer_alone_in_rev-vdW-DF2": {"copies_by_their_bonds": {"Ru to 4 Al and 1 Ru": 12, "Ru to 1 Al": 12}, "contacts_of_bonding_length_between_copies": {"Ru–Ru": 96}}, "known_errors": ["Against 9 binding energies of H, O and small molecules on Ru, Rh and Ir, derived from measurements, the mean absolute error was 0.33 eV (29% of the mean size) in rev-vdW-DF2, 0.49 (43%) in r²SCAN+rVV10, 0.33 (29%) in optB88-vdW and 0.29 (25%) in RPBE. In rev-vdW-DF2, all of them were too strong. RPBE's error is mostly that of NH₃ and two alkanes, which it binds too weakly or not at all. In rev-vdW-DF2, 7 differences between them of over 0.2 eV (0.61 on average) were 25% off, and 100% had the right sign. So rev-vdW-DF2 missed our pass mark (0.2 eV and 25%, with differences under 50% off and 85% right in sign). Trends between faces are barely tested. No measured case had a halogen, a precursor or a large ligand, or was on Mo or a compound.", "That check is of clean faces. Among spectators only two values were checked, water's binding among O on Ru and CO's barrier to burning among O on Rh (with 0.44 of a layer, against the measured 0.5), and the mean absolute error was 0.18 eV (20% of the mean size) in rev-vdW-DF2, 0.33 (37%) in r²SCAN+rVV10, 0.18 (21%) in optB88-vdW and 0.27 (30%) in RPBE. These are too few for a pass.", "A lower arrangement may exist. A fragment that is no step's reactant has seldom had such a start.", "Of 161 random states and tops on covered faces, a search twice as long from another seed found one lower by over 0.1 eV for 29 (18%), by 1.12 eV at most, and only a higher one for 25. It found one for 1 of the 2 that had none.", "In 14 random cases with no spin in the narrower cells, VASP's r²SCAN+rVV10 gave the saddles' heights over their two ends within 0.008 eV of this program's on average (1.0% of their mean size), and 0.04 eV at worst."], "search": "The learned potential PET-MAD relaxed 32 starts, and then 16 changes to the lowest. Another learned potential relaxed the lowest again, with more starts. DFT relaxed 3 of the proposed structures.", "reaction": "CH3(g) → CH3*", "its_energy_eV": {"covered": {"rev-vdW-DF2": -2.86, "r²SCAN+rVV10": -2.59, "optB88-vdW": -2.76, "RPBE": -2.23, "range": "0.63 eV, 24% of their mean size (0.27 eV without RPBE)", "signs": "agree"}, "clean": {"rev-vdW-DF2": -2.35, "r²SCAN+rVV10": -2.12, "optB88-vdW": -2.38, "RPBE": -2.03}}, "rise_from_the_clean_face_eV": {"rev-vdW-DF2": -0.51, "r²SCAN+rVV10": -0.47, "optB88-vdW": -0.38, "RPBE": -0.2, "range": "0.31 eV, 79% of their mean size (0.13 eV without RPBE)", "signs": "agree"}, "in_rev-vdW-DF2": {"bonded": "C to 2 Ru; H to 1 Ru", "bonded_on_the_clean_face": "C to 1 Al", "bonds_to_the_slab_Å": {"C1–Ru(l)": [2.1, 2.43], "H3–Ru(l)": [1.94]}, "own_bonds_Å": {"C1–H2": 1.1, "C1–H3": 1.17, "C1–H4": 1.1}, "bader_charge_e": -0.27, "bader_charges_e": {"C1": -0.3, "H2": 0.04, "H3": -0.04, "H4": 0.03}, "work_function_eV": {"the_layer_alone": 5.01, "with_it": 4.8}, "moment_of_the_cell_μB": {"the_layer_alone": 0.82, "with_it": 2.16}, "wavenumbers_cm-1": "110 193 292 464 592 692 1219 1255 1408 2267 2931 3002", "sum_of_the_atoms_moments_without_their_signs_μB": {"about": "Some moments are opposed, so a change in the cell's moment may be one of their order.", "the_layer_alone": 4.5, "with_it": 3.0}, "structure_Å": "C1 0.00 0.00 5.09; H2 -0.79 -0.48 5.70; H3 0.88 -0.77 5.17; H4 0.41 0.89 5.59; Ru(l) 1.15 -1.15 3.28; Ru(l) -0.86 0.50 3.24"}, "doubts": ["Some of these results are doubtful; see the notes after them."], "notes_on_the_results": {"doubts": ["CH3* moves distant atoms of the slab or the layer by up to 0.48 Å, so its energy may include a change of the face itself.", "The layer itself may not last. In rev-vdW-DF2 a structure of it in which a copy rose out of contact with the slab lay 0.42 eV lower, and was set aside.", "The layer alone has a moment in r²SCAN+rVV10 that differs from rev-vdW-DF2's by over 2 μB, so that energy may include the slab's own magnetism."]}, "run_times": ["a search for a fragment's layers with the learned potential PET-MAD (109 atoms): 1,472 s on 16 vCPUs (AMD EPYC).", "anneals by molecular dynamics, and relaxations with a learned potential, and not DFT (108 atoms): 94 s on one shared H100.", "relaxations with a learned potential, and not DFT, 2 runs (108 to 112 atoms): 1 to 10 s each on one shared H100.", "rev-vdW-DF2 relaxation of a slab in our DFT code, 7 runs (108 to 112 atoms): 149 to 1,798 s each on 16 vCPUs (AMD EPYC, Intel Xeon).", "rev-vdW-DF2 single point on a slab in our DFT code, with a search for lower electronic states, 4 runs (108 to 112 atoms): 185 to 1,581 s each on 32 vCPUs (AMD EPYC, Intel Xeon).", "a search for a fragment's poses with the learned potential PET-MAD (112 atoms): 120 s on 16 vCPUs (Intel Xeon).", "r²SCAN+rVV10 single point on a slab in our DFT code, with a search for lower electronic states, 3 runs (108 to 112 atoms): 234 to 965 s each on 32 vCPUs (AMD EPYC).", "optB88-vdW single point on a slab in our DFT code, with a search for lower electronic states, 3 runs (108 to 112 atoms): 193 to 338 s each on 32 vCPUs (AMD EPYC).", "RPBE single point on a slab in our DFT code, with a search for lower electronic states, 3 runs (108 to 112 atoms): 171 to 293 s each on 32 vCPUs (AMD EPYC, Intel Xeon).", "rev-vdW-DF2 single point on a slab in our DFT code, with a search for lower electronic states, 2 runs (108 atoms): 251 to 405 s each on 16 vCPUs (AMD EPYC, Intel Xeon).", "rev-vdW-DF2 force constants of an adsorbate by finite differences in our DFT code (112 atoms): 1,124 s on 16 vCPUs (AMD EPYC)."]}